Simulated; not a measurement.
{"formula": "TlYVCl6", "space_group": "P-31c", "property": "relaxed structure and formation energy", "method": {"name": "r²SCAN+U+rVV10 (U = 1 eV on V)", "program": "our DFT code", "known_error": "On oxides and halides with a U in our tests, it missed measured formation enthalpies by 0.03 eV per atom and volumes by 2% on average. Its competing phases and elements may have used any of our builds. Put on one zero, their energies agreed within 0.13 meV per atom in nine of ten, but about one magnetic run in fifty ended in another state."}, "notes": ["A learned potential took the relaxation's first steps, and DFT finished it. No distortion of lower symmetry was looked for, except any that an order of spins or orbitals brings, so the crystal may be unstable against one.", "The values with spin–orbit coupling rest on a further run, with no atom moved and the spins started along c. All the others leave it out. In our tests on six compounds, our DFT code and VASP differed by 0.01 eV per atom on average in the coupling's effect on the formation energy.", "The hull is built from a list of measured and predicted phases of these elements, in the same method. Most of those were relaxed by a learned potential and then loosely by DFT, which in a few left the potential's cell as it was.", "The energies of the metals with a U, and of O₂, F₂ and Cl₂, each have a shift that is fitted to measured formation enthalpies.", "Our list of phases has no other structure of this formula, so none was compared.", "In our tests on five chlorides and bromides, the gap in r²SCAN with a U was up to 1.5 eV too narrow.", "With spin–orbit coupling a gap in r²SCAN+U+rVV10 is usually too narrow, so it needn't be nearer the real one than the gap without.", "r²SCAN+U+rVV10 can choose the wrong magnetic order, or give one to a crystal that really has none."], "caution": "Some of these results are doubtful; see the notes after them.", "values": {"formation_energy_eV_per_atom": -1.948, "energy_above_hull_meV_per_atom": 41, "band_gap_eV": 3.13, "gap_is_direct": false, "least_direct_gap_eV": 3.15, "density_g_per_cm3": 3.51, "volume_Å3_per_atom": 29.29, "magnetic_order": "antiferromagnetic", "kind_of_order_is_decided_in_this_method": false, "net_moment_μB_per_formula_unit": 0.0, "formation_energy_with_spin_orbit_eV_per_atom": -1.926, "band_gap_with_spin_orbit_eV": 2.87, "dimensions_of_bonding": 3, "is_polar": false, "nearest_neighbours_Å": {"V–Cl": 2.5, "Y–Cl": 2.64, "Tl–Cl": 3.15}, "neighbours": {"Tl": "6 Cl at 3.15 Å [TlCl₆ octahedron, angles 85 to 95°]", "Y": "6 Cl at 2.64 Å [YCl₆ octahedron, angles 81 to 96°]", "V": "6 Cl at 2.50 Å [VCl₆ octahedron, angles 86 to 96°]", "Cl": "1 V at 2.50 Å, 1 Y at 2.64 Å and 1 Tl at 3.15 Å"}, "shortest_distances_of_other_pairs_Å": {"Y–V": 3.84}, "lowest_mixture_of_other_formulas": [{"formula": "TlY2Cl7", "space_group": "P2_1/c", "share_of_atoms": 0.37, "formation_energy_eV_per_atom": -2.355, "structure_is_by_analogy": true}, {"formula": "VCl2", "space_group": "P-3m1", "share_of_atoms": 0.333, "formation_energy_eV_per_atom": -1.623, "structure_is_from": "the Materials Project"}, {"formula": "Tl2YCl5", "space_group": "Pnma", "share_of_atoms": 0.296, "formation_energy_eV_per_atom": -1.942, "structure_is_from": "Alexandria"}], "energy_above_that_mixture_meV_per_atom": 41}, "structure": {"cell": {"a": 6.65, "c": 13.768}, "sites": [["Tl", "2b", 0, 0, 0], ["Y", "2c", "1/3", "2/3", 0.25], ["V", "2d", "2/3", "1/3", 0.25], ["Cl", "12i", 0.0156, 0.3767, 0.6432]], "relaxed_in": "r²SCAN+U+rVV10 (U = 1 eV on V)", "before_relaxation": {"source": "a calculated one from the Alexandria database", "space_group": "P-31c", "cell": {"a": 6.659, "c": 14.482}, "sites": [["Tl", "2b", 0, 0, 0], ["Y", "2c", "1/3", "2/3", 0.25], ["V", "2d", "2/3", "1/3", 0.25], ["Cl", "12i", 0.0187, 0.3758, 0.6485]]}}, "notes_on_the_results": {"notes": ["The lowest orders that were compared lie within 1 meV per magnetic atom of each other, so in this method the crystal would order only below about 10 K, if at all, unless other pairs of spins couple more strongly.", "Through its 6 Cl, Tl shares corners with 6 Y and 6 V. Through its 6 Cl, Y shares edges with 3 V, and corners with 6 Tl. Through its 6 Cl, V shares edges with 3 Y, and corners with 6 Tl.", "The formation energy is relative to hcp Tl, hcp Y (ferromagnetic in r²SCAN+rVV10, unlike the real metal; the moments lower that metal by about 40 meV per Y atom), V's fitted energy and Cl₂'s fitted energy.", "The magnetic order is undecided, since the lowest states are too close to rank with confidence.", "The gap depends on the order: in r²SCAN+U+rVV10 and on the same k-points, another state, with a net moment of 3.0 μB per formula unit, has a gap that is 0.12 eV narrower.", "Occupations of the d shells' natural orbitals, out of 1 for each spin, with U = 1 eV on V: V, majority 0.99 × 3, 0.15 × 2 and minority 0.12 × 2, 0.03 × 3.", "The band gap is indirect, from L to a point near k = (0.33, 0.33, 0.5). The least direct gap lies at a point near k = (0.33, 0.33, 0.5). Here k is in the reciprocal axes of the conventional cell."]}, "run_times": {"relaxation_and_ground_state": ["The learned potential PET-OMat, first guess at the structure, which DFT may not use (18 atoms): 12 s on 4 vCPUs (Intel Xeon).", "Our DFT code, r²SCAN+U+rVV10 single point, 5 runs (18 atoms, spin-polarised): from 10 s (32 k-points, light settings) to 39 s (32 k-points) on 4 vCPUs, summing to 1.9 min.", "Our DFT code, r²SCAN+U+rVV10 single point, 4 runs (36 atoms, spin-polarised, light settings): from 14 s (9 k-points) to 30 s (16 k-points) on 16 vCPUs (Intel Xeon), summing to 75 s.", "Our DFT code, r²SCAN+U+rVV10 relaxation, 3 runs (18 atoms, spin-polarised): from 11 s to 30 s (both of those: 108 k-points, 2 steps) on 16 vCPUs, summing to 66 s.", "Our DFT code, r²SCAN+U+rVV10 single point (18 atoms, 12 k-points, light settings): 35 s on 4 vCPUs (Intel Xeon).", "Our DFT code, r²SCAN+U+rVV10 single point with band energies, 4 runs (18 atoms, spin-polarised): from 10 s (12 k-points, bands at 9 k-points) to 99 s (108 k-points, bands at 72 k-points) on 16 vCPUs, summing to 3.5 min.", "Our DFT code, r²SCAN+U+rVV10+SOC single point with band energies, 2 runs (18 atoms, 12 k-points): 45 s (bands at 9 k-points) and 72 s (with a search for the band edges over many further k-points) on 16 vCPUs (Intel Xeon).", "Together these used 2.3 vCPU-hours."]}}